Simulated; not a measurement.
{"formula": "C6H8N10O11", "space_group": "P-1", "property": "Bader charges", "method": {"name": "r²SCAN+rVV10, with Bader's analysis of the density", "program": "our DFT code", "known_error": "In our tests on over 100 crystals, our DFT code's and VASP's mean charges of an element differed by 0.01 e in the median, and by about 0.3 e at most, in perchlorates, where our DFT code's match a calculation with all the electrons."}, "notes": ["Sites are numbered by element in the order of the structure's list, and are given only where an element's atoms differ by 0.05 e or more.", "A Bader charge is not an oxidation state: in a salt it's usually smaller, and in an alloy it also counts how the atoms share the space.", "Our own script averages the atoms' charges, and gives any maximum of the density on a bond between two like atoms of a non-metal or metalloid to those atoms.", "The remaining notes are on the crystal's structure and ground state.", "In a crystal of molecules, the gap in r²SCAN+rVV10 was typically 35 to 45% narrower than by G₀W₀ in our tests."], "structure": {"cell": {"a": 7.512, "b": 9.236, "c": 10.416, "alpha": 93.31, "beta": 105.45, "gamma": 100.14}, "sites": [["C", "2i", 0.0803, 0.2481, 0.4024], ["C", "2i", 0.1417, 0.9706, 0.6878], ["C", "2i", 0.2139, 0.1022, 0.9291], ["C", "2i", 0.245, 0.0782, 0.7984], ["C", "2i", 0.2427, 0.3541, 0.4013], ["C", "2i", 0.3606, 0.357, 0.3107], ["H", "2i", 0.1434, 0.4863, 0.8855], ["H", "2i", 0.1243, 0.659, 0.936], ["H", "2i", 0.1459, 0.8092, 0.38], ["H", "2i", 0.2667, 0.7215, 0.2991], ["H", "2i", 0.3098, 0.5876, 0.012], ["H", "2i", 0.2714, 0.9009, 0.2858], ["H", "2i", 0.2902, 0.6349, 0.8581], ["H", "2i", 0.3784, 0.8458, 0.4339], ["O", "2i", 0.0038, 0.1342, 0.3066], ["O", "2i", 0.0706, 0.2848, 0.8504], ["O", "2i", 0.0776, 0.2372, 0.0541], ["O", "2i", 0.1434, 0.4114, 0.5681], ["O", "2i", 0.2312, 0.5379, 0.2138], ["O", "2i", 0.228, 0.0117, 0.1316], ["O", "2i", 0.323, 0.8976, 0.9808], ["O", "2i", 0.3481, 0.1144, 0.6287], ["O", "2i", 0.4097, 0.7499, 0.7439], ["O", "2i", 0.4526, 0.4684, 0.1413], ["O", "2i", 0.4461, 0.157, 0.3969], ["N", "2i", 0.0211, 0.2822, 0.5047], ["N", "2i", 0.1184, 0.2117, 0.9484], ["N", "2i", 0.204, 0.9929, 0.5844], ["N", "2i", 0.2154, 0.5928, 0.9215], ["N", "2i", 0.2563, 0.0002, 0.0197], ["N", "2i", 0.266, 0.8205, 0.3496], ["N", "2i", 0.2772, 0.4535, 0.5039], ["N", "2i", 0.3527, 0.4579, 0.2192], ["N", "2i", 0.3724, 0.1649, 0.7593], ["N", "2i", 0.4728, 0.2523, 0.319]], "relaxed_in": "r²SCAN+rVV10", "starting_structure": "a measured one from the Crystallography Open Database"}, "values": {"mean_charges_e": {"C": 0.96, "H": 0.51, "O": -0.57, "N": -0.36}, "charges_of_unlike_sites_e": {"C1": 1.27, "C2": 1.26, "C3": 0.9, "C4": 0.72, "C5": 0.71, "C6": 0.94, "O1": -1.2, "O2": -0.59, "O3": -0.54, "O4": -0.33, "O5": -0.59, "O6": -0.54, "O7": -0.52, "O8": -0.35, "O9": -0.52, "O10": -0.53, "O11": -0.57, "N1": -0.58, "N2": 0.2, "N3": -0.57, "N4": -1.17, "N5": 0.25, "N6": -1.16, "N7": -0.5, "N8": 0.19, "N9": -0.49, "N10": 0.24}, "mean_basin_volumes_Å3": {"C": 6.9, "H": 2.6, "O": 14.5, "N": 11.7}}, "ground_state": {"method": "r²SCAN+rVV10", "program": "our DFT code", "energy_above_hull_meV_per_atom": 648, "magnetic_order": "none"}, "run_times": {"this_property": ["Our DFT code, r²SCAN+rVV10 single point with Bader charges (70 atoms, 60 k-points): 60 s on 16 vCPUs (Intel Xeon)."]}}